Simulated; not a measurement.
{"formula": "Mg3In2S6", "space_group": "P3m1", "property": "electric field gradients and quadrupole couplings", "method": {"name": "r²SCAN+rVV10", "program": "dft", "known_error": "In our tests on 74 crystals, 83 quadrupole couplings of various elements lay typically 10% from the measured ones, and within 25% four times in five, though small ones can be far off."}, "notes": ["The gradients are for atoms at rest. Vzz is the tensor's principal value of largest size. A coupling is the size of eQVzz/h, for the isotope's tabulated quadrupole moment Q (Stone, IAEA, INDC(NDS)-0833, 2021). A site's number counts its element's sites in the structure's order.", "Spin–orbit coupling is left out, which can move the gradients at and beside In. In our tests it moved some heavy elements' by next to nothing, and Bi's in Bi₂Se₃ by over half.", "The remaining notes are on the crystal's structure and ground state.", "The gap in r²SCAN+rVV10 is typically 20 to 30% too narrow, by our tests."], "structure": {"cell": {"a": 4.072, "c": 17.593}, "sites": [["Mg", "1a", 0, 0, 0], ["Mg", "1a", 0, 0, 0.3952], ["Mg", "1b", "1/3", "2/3", 0.5726], ["In", "1b", "1/3", "2/3", 0.1909], ["In", "1c", "2/3", "1/3", 0.7864], ["S", "1a", 0, 0, 0.2218], ["S", "1a", 0, 0, 0.5363], ["S", "1a", 0, 0, 0.8636], ["S", "1b", "1/3", "2/3", 0.0452], ["S", "1b", "1/3", "2/3", 0.3572], ["S", "1b", "1/3", "2/3", 0.7146]], "relaxed_in": "r²SCAN+rVV10", "starting_structure": "a calculated one from the Alexandria database"}, "values": {"sites": {"Mg1": {"Vzz_1e21_V_per_m2": -0.62, "asymmetry": 0.0, "isotope": "25Mg", "quadrupole_coupling_size_MHz": 2.97, "highest_NQR_line_MHz": 0.891}, "Mg2": {"Vzz_1e21_V_per_m2": 0.63, "asymmetry": 0.0, "isotope": "25Mg", "quadrupole_coupling_size_MHz": 3.04, "highest_NQR_line_MHz": 0.912}, "Mg3": {"Vzz_1e21_V_per_m2": 0.91, "asymmetry": 0.0, "isotope": "25Mg", "quadrupole_coupling_size_MHz": 4.36, "highest_NQR_line_MHz": 1.31}, "In1": {"Vzz_1e21_V_per_m2": 3.06, "asymmetry": 0.0, "Vzz_axis": "along c (towards a neighbouring S)", "isotope": "115In", "quadrupole_coupling_size_MHz": 57.1, "highest_NQR_line_MHz": 9.52}, "In2": {"Vzz_1e21_V_per_m2": 4.33, "asymmetry": 0.0, "Vzz_axis": "along c", "isotope": "115In", "quadrupole_coupling_size_MHz": 80.8, "highest_NQR_line_MHz": 13.5}, "S1": {"Vzz_1e21_V_per_m2": -10.9, "asymmetry": 0.0, "isotope": "33S", "quadrupole_coupling_size_MHz": 18.2, "highest_NQR_line_MHz": 9.1}, "S2": {"Vzz_1e21_V_per_m2": -1.02, "asymmetry": 0.0, "isotope": "33S", "quadrupole_coupling_size_MHz": 1.71, "highest_NQR_line_MHz": 0.857}, "S3": {"Vzz_1e21_V_per_m2": -3.17, "asymmetry": 0.0, "isotope": "33S", "quadrupole_coupling_size_MHz": 5.31, "highest_NQR_line_MHz": 2.66}, "S4": {"Vzz_1e21_V_per_m2": 4.58, "asymmetry": 0.0, "isotope": "33S", "quadrupole_coupling_size_MHz": 7.68, "highest_NQR_line_MHz": 3.84}, "S5": {"Vzz_1e21_V_per_m2": 2.53, "asymmetry": 0.0, "isotope": "33S", "quadrupole_coupling_size_MHz": 4.25, "highest_NQR_line_MHz": 2.12}, "S6": {"Vzz_1e21_V_per_m2": -5.41, "asymmetry": 0.0, "isotope": "33S", "quadrupole_coupling_size_MHz": 9.08, "highest_NQR_line_MHz": 4.54}}}, "ground_state": {"method": "r²SCAN+rVV10", "program": "dft", "energy_above_hull_meV_per_atom": 106, "magnetic_order": "none"}, "notes_on_the_results": {"notes": ["By Löwdin's projections, In1's p orbital along the axis of Vzz holds 0.55 electrons, and the two across it 0.51 each on average; In2's p orbital along the axis of Vzz holds 0.51 electrons, and the two across it 0.50 each on average. These counts move charge from anions to cations, so they compare only between sites with like neighbours, and to about 0.03 electron. In our tests an imbalance of under 0.2 electron followed the gradient poorly."]}, "run_times": {"this_property": ["r²SCAN+rVV10 single point with electric field gradients (11 atoms, 225 k-points): 23 s on 4 vCPUs (AMD EPYC).", "r²SCAN+rVV10 single point (11 atoms, 225 k-points): 32 s on 4 vCPUs (AMD EPYC).", "Together these used 3.7 vCPU-minutes."]}}